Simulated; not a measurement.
{"formula": "GaAlAs2", "space_group": "R3m", "property": "point defect", "of": {"defect": "Mn on Ga's site"}, "method": {"name": "r²SCAN supercell at one k-point, searched from several starting structures in PBEsol, corrected for its size, and set against HSE06's band edges", "program": "VASP 6.6.1, with our DFT code for the band edges and the permittivity, and pydefect 0.10.1 for the correction", "known_error": "Twenty-nine levels of Ti to Cu, nearly all in tetrahedral semiconductors, were 0.2 eV from measured ones on average, but both in gaps of over 3.5 eV were 0.8 too high; formation energies were 0.5 eV off for Schottky and Frenkel pairs, nearly all in halides, and a like calculation of neutral oxygen vacancies was 0.8 eV off."}, "notes": ["Charges from +4 to −4 were calculated, in a supercell of 48 atoms whose images lie 10.6 Å apart. There, at one mean-value k-point, away from Γ, VASP relaxed 44 defect structures with PBEsol, and then, with r²SCAN, the best at each charge that the defect held. A relaxation stops, often at its first step in the second functional, once it is predicted to gain under 4 meV more in the first or 8 meV in the second, and that gain is counted. One that runs out of steps may have up to 50 meV left. The size correction (after Kumagai and Oba) uses a static permittivity of 11.7 to 11.8 by axis.", "Where Mn has a partly filled d or f shell, its levels are less sure, since r²SCAN misplaces such a shell.", "The remaining notes are on the crystal's structure and ground state.", "The gap in r²SCAN is typically 20 to 30% too narrow, by our tests."], "caution": "Some of these results are doubtful; see the notes after them.", "structure": {"cell": {"a": 4.012, "c": 19.652}, "sites": [["Ga", "3a", 0, 0, 0], ["Al", "3a", 0, 0, 0.4995], ["As", "3a", 0, 0, 0.125], ["As", "3a", 0, 0, 0.6247]], "relaxed_in": "r²SCAN", "starting_structure": "a calculated one from the Materials Project"}, "values": {"host_band_gap_eV": 1.72, "stable_charges": [0, -1], "further_charges_may_be_stable": true, "transition_levels": [{"charges": "0/-1", "above_valence_band_eV": 0.36, "below_conduction_band_eV": 1.36}], "formation_energy_with_fermi_level_at_valence_band_top_eV": {"0": 1.19, "-1": 1.55, "-2": 4.22}, "formation_energy_with_fermi_level_in_mid_gap_eV": 0.69, "growth_for_these_energies": {"favours_the_defect": "most", "chemical_potentials_from_elements_at_0_K_eV": {"Mn": -0.89, "Ga": -0.91}, "in_equilibrium_with": ["solid AlAs from the Materials Project", "solid MnAs from the Materials Project"]}, "unpaired_electrons": {"0": 4, "-1": 5}}, "ground_state": {"method": "r²SCAN", "program": "our DFT code", "energy_above_hull_meV_per_atom": 3, "magnetic_order": "none"}, "notes_on_the_results": {"notes": ["Aligned by the mean electrostatic potential, HSE06's valence-band top lies 0.20 eV below r²SCAN's, and its conduction-band bottom 0.19 eV above r²SCAN's, whose gap is 1.32 eV with the supercell's settings. Unless it is said below, a deep level stays put while those edges move, so its depth changes by that edge's shift.", "At a charge of 0 the hole has a wide orbital made of the band's own states, so that hole's energy is counted from the valence-band top, and moves with it from r²SCAN to HSE06.", "At a charge of 0, with four unpaired electrons and 89% of the atoms' spin on one Mn, it has 4 As at 2.47 Å, where Ga had 4 As at 2.46 Å. At a charge of −1, with five unpaired electrons and 95% of the atoms' spin on one Mn, it has 4 As at 2.50 Å, where Ga had 4 As at 2.46 Å.", "These energies put the crystal 3 meV per atom above its competing phases of other formulas, which is within the functional's error, so it is taken as level with them, which narrows the chemical potentials' range or fixes them.", "The following capture's numbers are only for information, and aren't settled, since a carrier has a wide orbital, which so small a cell confines. At a charge of 0 the defect can capture an electron from the conduction-band bottom, which frees 1.36 eV. The atoms then move, by 1.3 amu^½ Å in mass-weighted distance, and give 0.10 eV to phonons, so the emission peaks at 1.26 eV. Of that relaxation, 0.03 eV is the correction for the cell's size, mostly for the ions' polarisation beyond it. The motion and its forces are only those within the cell. They relax too little within the cell for the phonons' energy to be told from noise, but by a classical estimate the band is 0.17 eV wide at half its height at 300 K. As it came, that energy is 31 meV, for a Huang–Rhys factor of 3.3, which is only for information. The two states' parabolas cross 3.8 eV up, which is the classical barrier to capture without light. Any error in HSE06's gap passes into these energies.", "These further numbers aren't settled. A state at a charge of +1 isn't counted, since a carrier is too loosely held for this method to be trusted on its energy. If it is counted, then by r²SCAN's own states, at +4, +2, +1, 0, −1, −2, −3 and −4, (+1/0) lies 0.12 eV above the valence-band top. A carrier in a wide orbital is counted from its band edge there, and moves with it from r²SCAN to HSE06. The energy of so spread a hole depends on the cell. At its one k-point, the perfect crystal's highest filled level lies 0.11 eV below the valence-band top.", "These numbers aren't settled, and are only for information. With the Fermi level at the valence-band top, the formation energy came out at 12.29 eV at a charge of −4.", "With the Fermi level at the valence-band top, the formation energy is 4.64 eV at a charge of +4 and 7.21 eV at −3. By these runs those charges are never stable, and in a larger cell the defect may not keep them.", "Elemental Mn is taken as antiferromagnetic, body-centred cubic δ-Mn. That came out below α-Mn, the real form at room temperature, in the collinear magnetic orders that we calculated. With the Fermi level less than 0.17 eV below the conduction-band bottom its energy is below zero, so it would form until it had pushed the Fermi level back.", "At a charge of −2, where it isn't stable, the last carriers may be the band's own, which only so small a cell holds near the defect. Only the nearest neighbours are listed, so longer bonds may be left out."]}, "run_times": {"this_property": ["Our DFT code, r²SCAN single point (4 atoms, 108 k-points): 4 s on 4 vCPUs (AMD EPYC).", "Our DFT code, HSE06 single point with band energies (4 atoms, 196 k-points, bands at 1 k-point): 27 s on 16 vCPUs (AMD EPYC).", "Our DFT code, r²SCAN single point with band energies (4 atoms, 196 k-points, bands at 4 k-points): 8 s on 4 vCPUs (AMD EPYC).", "Our DFT code, r²SCAN DFPT Γ-point phonons, permittivity and Born charges with their ground state (4 atoms, 256 k-points, 864-point k-mesh for the density and further k-points of its own for the field's response): 47 s on 4 vCPUs (AMD EPYC 9R45).", "pydefect, finite-size charge corrections, 47 runs: 2 to 3 s each on 4 vCPUs, summing to 1.8 min.", "Its runs, timed or not, include those on the perfect crystal, and any on an element, but not those behind its hull of competing phases."]}}